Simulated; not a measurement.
{"formula": "CrRhSe4", "space_group": "C2/m", "property": "altermagnetism and spin splitting", "method": {"name": "r²SCAN+rVV10", "program": "dft", "known_error": "Its classing of a given order agreed with a second analysis for all 137 antiferromagnets in our tests, so it is as sure as the calculated order and structure."}, "notes": ["These values belong to the calculated collinear order, which may well not be the real one, and another order would have others.", "The remaining notes are on the crystal's structure and ground state.", "Without a U, r²SCAN+rVV10 can turn an insulating sulfide or selenide with moments into a metal, as r²SCAN did GaV₄S₈ in our tests, though most such metals had no gap in HSE06 either.", "r²SCAN+rVV10 can give a metal moments that are too large, or that the real one lacks, and can choose the wrong order."], "values": {"is_altermagnet": false, "largest_spin_moment_within_a_sphere_μB": 2.71}, "structure": {"cell": {"a": 12.348, "b": 3.616, "c": 6.087, "beta": 118.94}, "sites": [["Cr", "2a", 0, 0, 0], ["Rh", "2d", 0, 0.5, 0.5], ["Se", "4i", 0.129, 0, 0.4663], ["Se", "4i", 0.3708, 0, 0.0349]], "relaxed_in": "r²SCAN+rVV10", "starting_structure": "a calculated one from the Alexandria database"}, "ground_state": {"method": "r²SCAN+rVV10", "program": "dft", "energy_above_hull_meV_per_atom": 102, "magnetic_order": "antiferromagnetic"}, "notes_on_the_results": {"notes": ["In the calculated order, spins are parallel out to 6.09 Å, and opposed in all of the Cr–Cr pairs at 6.43 Å and in all at 6.49 Å. The real crystal's pattern can be another.", "It isn't an altermagnet, since a translation takes one spin's atoms to the other's, which makes the two spins' bands the same at every k-point. None of the orders that were searched is one."]}}